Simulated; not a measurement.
{"material": "P4₂/mnm MoO₂(100) on P6/mmm NbAu₂(10-10)", "family": "joints between two conductors", "design": {"substrate": "NbAu2", "film": "MoO2 P4_2/mnm", "fit": 1}, "method": "One abrupt interface between two stoichiometric slabs in vacuum, at 0 K, with the film strained to the substrate. Indices are on the axes of each space group's standard setting. Each crystal was relaxed beforehand in r²SCAN+rVV10 in VASP. The learned potential PET-MAD ranked its faces and endings, and with D3 chose the arrangement, and but for magnetic metals and some other magnets set the film's thinning and inner displacements and each slab's far face, which DFT holds as they are. r²SCAN+rVV10 in our DFT code (PAW, 480 eV, dipole correction) relaxed up to 6 Å on each side of the interface, and the same atoms of each slab alone, for up to three pairs of endings. The values are those of the pair with the highest work of separation less the cost of its two cuts, which is the potential's less what the bare slabs gain in DFT.", "check_against_measurements": {"summary": "The works were compared with published values for 30 pairs. The 6 pairs of solid elements, whose values rest on estimated surface energies, were 0.27 J/m² off (root mean square), but the 24 of a metal on a carbide, nitride or boride, mostly measured as liquid drops and then raised by 28% (the median by which the solid metals' calculated surface energies exceed their liquids' measured surface tensions), were 1.3 J/m² too high on average, and their differences hardly beat predicting none (1.15 against 1.26 J/m²). The work functions of 41 faces, nearly all of elements, were 0.31 eV off, and 0.11 eV too low on average. Works between other compounds, and the distance, are unchecked. About a fifth of the library was added after this comparison: most of its magnets, ordered alloys and semimetals, every crystal of over 24 atoms, and those with Pr, Nd or a noble gas.", "properties": {"work of separation": {"bar": "missed, with an error in a change of 1.18 J/m², against a bar of 0.45 and 1.44 for predicting no change", "least_change_taken_as_resolved": "1.45 J/m²"}, "contact potential": {"bar": "missed, with an error in a change of 0.41 eV, against a bar of 0.30 and 0.82 for predicting no change", "least_change_taken_as_resolved": "0.45 eV"}}}, "warnings": ["MoO₂ is taken to have no magnetic order, and so has no spin here, whether or not r²SCAN would give it a moment.", "Nothing tests how far the two crystals would react in time, or whether this interface could be grown. Other faces, endings or oxygen contents can give very different values."], "substrate": {"formula": "NbAu2", "space_group": "P6/mmm", "lattice_lengths_A": [4.65, 4.65, 2.733], "face": "(10-10)", "cells_in_the_ending": 1, "outer_planes_before_relaxing": "Nb, Au at 1.3 Å, Au at 2.7 Å", "on_the_relaxed_bare_face": "each element's outermost atom lies at a depth of 0.0 Å for Nb and 0.9 Å for Au", "bare_work_function_eV": 4.1}, "film": {"formula": "MoO2", "space_group": "P4_2/mnm", "lattice_lengths_A": [4.912, 4.912, 2.706], "face": "(100)", "cells_in_the_ending": 1, "outer_planes_before_relaxing": "O, Mo at 1.1 Å, O at 2.1 Å, O at 2.5 Å", "on_the_relaxed_bare_face": "each element's outermost atom lies at a depth of 0.0 Å for O and 1.3 Å for Mo", "note": "The lattice lengths are the unstrained crystal's, and the bare levels the strained film's.", "bare_work_function_eV": 6.26}, "fit": "2 cells of MoO₂(100) on 2 of NbAu₂(10-10), with [01-1] along [1-213], in 25.4 Å² and 48 atoms; the film is strained by −0.2% and −4.2% in the plane and +2.9% along its normal", "values": {"work_of_separation_J_per_m2": 3.14, "shortest_distance_across_A": 1.98, "contact_potential_eV": 2.15}, "standard_errors": {}, "definitions": {"work_of_separation_J_per_m2": "The energy to part the interface into two relaxed slabs, with the film still strained.", "shortest_distance_across_A": "The shortest distance between an atom of the substrate and one of the film.", "contact_potential_eV": "The film's work function less the substrate's, on the bare faces that join."}, "search": ["the learned potential PET-MAD, with D3's dispersion, relaxed 30 placings of 3 pairs of endings, and has a work of separation of 3.15 J/m² for this one", "NbAu₂ ends, before relaxing and in one cell of its face, in Nb, Au at 1.3 Å, Au at 2.7 Å", "MoO₂ ends, before relaxing and in one cell of its face, in O, Mo at 1.1 Å, O at 2.1 Å, O at 2.5 Å"], "other_endings": [], "bonding": "shortest distance across 1.98 Å (O–Nb, the film's atom first); contacts within 1.17 times their covalent radii and 0.7 Å of both atoms' shortest: O–Nb 11.8 per nm² at 1.98–2.15 Å, Mo–Nb 7.9 per nm² at 2.69–2.70 Å", "structure": {"cell_A": [[2.734, 4.65, 0.0], [-2.734, 4.65, 0.0], [0.0, 0.0, 38.4]], "symbols": "Au Au Nb Au Au Nb Au Au Nb Au Au Nb Au Au Nb Au Au Nb O Mo O O Mo O O Mo O O Mo O O Mo O O Mo O O Mo O O Mo O O Mo O O Mo O", "substrate_atoms": 18, "positions_from_the_learned_potential_A": [[-1.36, 4.65, 7.11], [-1.36, 6.98, 8.47], [-2.73, 4.66, 9.76], [1.37, 2.33, 11.15], [1.37, 4.65, 12.44], [-0.01, 2.33, 13.79], [-1.37, 4.73, 15.1], [1.26, 2.29, 16.72], [0.01, 9.14, 17.84], [1.38, 4.65, 7.11], [-1.36, 2.33, 8.47], [0.0, 4.66, 9.76], [1.37, 6.98, 11.15], [-1.37, 4.65, 12.44], [-0.0, 6.98, 13.79], [1.39, 4.59, 15.11], [1.31, 7.03, 16.44], [0.04, 4.75, 17.55], [-0.03, 4.7, 31.29], [-0.54, 5.96, 29.95], [-0.23, 7.7, 29.08], [-1.65, 5.34, 28.6], [-1.89, 3.64, 27.46], [1.96, 4.26, 26.45], [-0.77, 4.27, 26.05], [-0.54, 5.96, 24.97], [-0.29, 7.69, 23.96], [-1.6, 5.36, 23.5], [-2.0, 3.73, 22.47], [1.83, 4.26, 21.44], [-0.88, 4.24, 20.95], [-0.42, 5.91, 19.95], [-0.11, 7.8, 19.24], [1.34, 2.37, 31.29], [0.83, 3.63, 29.95], [1.14, 5.38, 29.08], [-0.28, 3.01, 28.6], [-0.52, 1.32, 27.46], [0.59, 6.59, 26.45], [0.6, 1.94, 26.05], [0.83, 3.64, 24.97], [1.14, 5.34, 23.96], [-0.31, 3.01, 23.44], [-0.46, 1.22, 22.45], [0.64, 6.56, 21.53], [0.59, 1.9, 20.82], [0.73, 3.7, 19.92], [1.38, 5.49, 19.05]], "relaxed_positions_A": [[-1.36, 4.65, 7.11], [-1.36, 6.98, 8.47], [-2.73, 4.66, 9.76], [1.37, 2.33, 11.15], [1.37, 4.65, 12.44], [-0.07, 2.33, 13.79], [-1.38, 4.7, 15.1], [1.32, 2.31, 16.65], [-0.0, 9.1, 17.83], [1.38, 4.65, 7.11], [-1.36, 2.33, 8.47], [0.0, 4.66, 9.76], [1.37, 6.98, 11.15], [-1.37, 4.65, 12.44], [0.06, 6.98, 13.85], [1.38, 4.63, 15.11], [1.36, 7.03, 16.52], [0.04, 4.76, 17.59], [-0.01, 4.69, 31.32], [-0.53, 5.95, 29.99], [-0.21, 7.69, 29.12], [-1.63, 5.33, 28.63], [-1.87, 3.63, 27.49], [1.98, 4.25, 26.48], [-0.75, 4.26, 26.09], [-0.52, 5.95, 25.0], [-0.27, 7.68, 24.0], [-1.59, 5.35, 23.55], [-1.99, 3.72, 22.49], [1.78, 4.21, 21.53], [-0.9, 4.22, 20.97], [-0.41, 5.89, 20.0], [-0.11, 7.81, 19.32], [1.36, 2.36, 31.32], [0.84, 3.62, 29.99], [1.16, 5.37, 29.12], [-0.27, 3.0, 28.63], [-0.5, 1.31, 27.49], [0.61, 6.57, 26.48], [0.61, 1.93, 26.09], [0.85, 3.63, 25.0], [1.15, 5.33, 24.0], [-0.31, 2.99, 23.47], [-0.45, 1.2, 22.47], [0.64, 6.54, 21.57], [0.62, 1.86, 20.88], [0.73, 3.67, 19.96], [1.4, 5.45, 19.11]], "largest_force_eV_per_A": 0.025}, "run_times": ["structure search with the learned potential PET-MAD and D3 (48 atoms): 135 s on 16 vCPUs (AMD EPYC).", "r²SCAN+rVV10 relaxation of a slab in our DFT code, 3 runs (18 to 48 atoms): 29 to 381 s each on 16 vCPUs (AMD EPYC, Intel Xeon).", "r²SCAN+rVV10 single point of a slab in our DFT code, 3 runs (18 to 48 atoms): 45 to 165 s each on 16 vCPUs (Intel Xeon)."]}